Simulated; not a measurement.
{"formula": "Ba2TiGe2O8", "space_group": "Cmm2", "property": "permittivity and refractive index", "units": {}, "notes": ["The starting structure is a measured one from the Crystallography Open Database, with 26 atoms in the primitive cell.", "A method without structure_from relaxed the crystal itself. Its time sums all of its runs on this crystal, with any search of magnetic orders. A method with structure_from starts from that ground state, whose runs its time leaves out, and so does one with relaxed_again_from, which then relaxes the crystal by its own method. Runs on elements and free atoms, which many crystals share, are mostly left out too. Machines differ, so like runs' times can differ severalfold. K-points are counted before symmetry."], "notes_on_several_methods": [{"methods": ["B3LYP", "HSE06", "HSE06+D3", "HSEsol", "PBE0", "r²SCAN0", "r²SCANh"], "note": "The force constants come from a coarser k-mesh than usual, and are corrected by the change that r²SCAN shows between the two."}], "calculated": {"the local density approximation": [{"method": "LDA", "program": "our DFT code", "structure_from": "LDA", "calculation": "the dielectric response", "qualified_as": {"refractive index": "of the electrons alone, at long wavelengths", "birefringence": "of the electrons alone, at long wavelengths; in size"}, "caution": "Some of these results are doubtful; see the notes after them.", "values": {"electronic permittivity": 3.59, "refractive index": 1.89, "birefringence": 0.0342}, "details": {"electronic permittivity": "a mean over directions, with 3.63 along a and 3.5 along c of the calculated P4bm cell", "refractive index": "a mean over directions, with 1.91 along a and 1.87 along c of the calculated P4bm cell"}, "vCPU_hours": 0.32, "longest_run": "Our DFT code, LDA DFPT Γ-point phonons, permittivity and Born charges with their ground state (26 atoms, 24 k-points, further k-points of its own for the field's response): 71 s on 16 vCPUs (Intel Xeon)", "notes_on_the_results": {"notes": ["The static permittivity is too unsure to count as a result. A polar vibration, at 20 cm⁻¹, is too near zero to tell whether the crystal would distort, since for such a vibration a real frequency under 21 cm⁻¹ can't be told from an imaginary one."]}}], "GGAs": [{"method": "BLYP", "program": "our DFT code", "structure_from": "BLYP", "calculation": "the dielectric response", "qualified_as": {"refractive index": "of the electrons alone, at long wavelengths", "birefringence": "of the electrons alone, at long wavelengths; in size"}, "caution": "Some of these results are doubtful; see the notes after them.", "values": {"electronic permittivity": 3.38, "refractive index": 1.84, "birefringence": 0.0471}, "details": {"electronic permittivity": "a mean over directions, with 3.44 along a and 3.27 along c of the calculated P4bm cell", "refractive index": "a mean over directions, with 1.85 along a and 1.81 along c of the calculated P4bm cell"}, "vCPU_hours": 0.36, "longest_run": "Our DFT code, BLYP DFPT Γ-point phonons, permittivity and Born charges with their ground state (26 atoms, 24 k-points, further k-points of its own for the field's response): 82 s on 16 vCPUs (Intel Xeon)", "notes_on_the_results": {"notes": ["The static permittivity is too unsure to count as a result. It rests on a polar vibration so soft, at 26 cm⁻¹, that a small error in the forces would change it by more than a fifth."]}}, {"method": "PBE", "program": "our DFT code", "structure_from": "PBE", "calculation": "the dielectric response", "qualified_as": {"refractive index": "of the electrons alone, at long wavelengths", "birefringence": "of the electrons alone, at long wavelengths; in size"}, "caution": "Some of these results are doubtful; see the notes after them.", "values": {"electronic permittivity": 3.46, "refractive index": 1.86, "birefringence": 0.0443}, "details": {"electronic permittivity": "a mean over directions, with 3.51 along a and 3.35 along c of the calculated P4bm cell", "refractive index": "a mean over directions, with 1.87 along a and 1.83 along c of the calculated P4bm cell"}, "vCPU_hours": 4.2, "longest_run": "Our DFT code, PBE DFPT Γ-point phonons, permittivity and Born charges with their ground state (26 atoms, 24 k-points, 96-point k-mesh for the field's response in a reduced basis): 16 min on 16 vCPUs (Intel Xeon)", "notes_on_the_results": {"notes": ["The static permittivity is too unsure to count as a result. It rests on a polar vibration so soft, at 28 cm⁻¹, that a small error in the forces would change it by more than a fifth."]}}, {"method": "PBEsol", "program": "our DFT code", "structure_from": "PBEsol", "calculation": "the dielectric response", "qualified_as": {"refractive index": "of the electrons alone, at long wavelengths", "birefringence": "of the electrons alone, at long wavelengths; in size"}, "caution": "Some of these results are doubtful; see the notes after them.", "values": {"electronic permittivity": 3.55, "refractive index": 1.88, "birefringence": 0.0385}, "details": {"electronic permittivity": "a mean over directions, with 3.6 along a and 3.45 along c of the calculated P4bm cell", "refractive index": "a mean over directions, with 1.9 along a and 1.86 along c of the calculated P4bm cell"}, "vCPU_hours": 0.32, "longest_run": "Our DFT code, PBEsol DFPT Γ-point phonons, permittivity and Born charges with their ground state (26 atoms, 24 k-points, further k-points of its own for the field's response): 73 s on 16 vCPUs (Intel Xeon)", "notes_on_the_results": {"notes": ["The static permittivity is too unsure to count as a result. It rests on a polar vibration so soft, at 24 cm⁻¹, that a small error in the forces would change it by more than a fifth."]}}, {"method": "revPBE", "program": "our DFT code", "structure_from": "revPBE", "calculation": "the dielectric response", "qualified_as": {"refractive index": "of the electrons alone, at long wavelengths", "birefringence": "of the electrons alone, at long wavelengths; in size"}, "caution": "Some of these results are doubtful; see the notes after them.", "values": {"electronic permittivity": 3.4, "refractive index": 1.84, "birefringence": 0.048}, "details": {"electronic permittivity": "a mean over directions, with 3.45 along a and 3.28 along c of the calculated P4bm cell", "refractive index": "a mean over directions, with 1.86 along a and 1.81 along c of the calculated P4bm cell"}, "vCPU_hours": 7.3, "longest_run": "Our DFT code, revPBE DFPT Γ-point phonons, permittivity and Born charges with their ground state (26 atoms, 24 k-points, 96-point k-mesh for the field's response in a reduced basis): 27 min on 16 vCPUs (Intel Xeon)", "notes_on_the_results": {"notes": ["The static permittivity is too unsure to count as a result. It rests on a polar vibration so soft, at 29 cm⁻¹, that a small error in the forces would change it by more than a fifth."]}}, {"method": "RPBE", "program": "our DFT code", "structure_from": "RPBE", "calculation": "the dielectric response", "qualified_as": {"refractive index": "of the electrons alone, at long wavelengths", "birefringence": "of the electrons alone, at long wavelengths; in size"}, "caution": "Some of these results are doubtful; see the notes after them.", "values": {"electronic permittivity": 3.38, "refractive index": 1.84, "birefringence": 0.0492}, "details": {"electronic permittivity": "a mean over directions, with 3.44 along a and 3.26 along c of the calculated P4bm cell", "refractive index": "a mean over directions, with 1.85 along a and 1.8 along c of the calculated P4bm cell"}, "vCPU_hours": 0.34, "longest_run": "Our DFT code, RPBE DFPT Γ-point phonons, permittivity and Born charges with their ground state (26 atoms, 24 k-points, further k-points of its own for the field's response): 77 s on 16 vCPUs (Intel Xeon)", "notes_on_the_results": {"notes": ["The static permittivity is too unsure to count as a result. It rests on a polar vibration so soft, at 30 cm⁻¹, that a small error in the forces would change it by more than a fifth."]}}], "GGAs with dispersion forces": [{"method": "PBE+D3", "program": "our DFT code", "structure_from": "PBE+D3", "calculation": "the dielectric response", "qualified_as": {"refractive index": "of the electrons alone, at long wavelengths", "birefringence": "of the electrons alone, at long wavelengths; in size"}, "caution": "Some of these results are doubtful; see the notes after them.", "values": {"electronic permittivity": 3.5, "refractive index": 1.87, "birefringence": 0.0442}, "details": {"electronic permittivity": "a mean over directions, with 3.55 along a and 3.39 along c of the calculated P4bm cell", "refractive index": "a mean over directions, with 1.88 along a and 1.84 along c of the calculated P4bm cell"}, "vCPU_hours": 2.3, "longest_run": "Our DFT code, PBE+D3 DFPT Γ-point phonons, permittivity and Born charges with their ground state (26 atoms, 24 k-points, 96-point k-mesh for the field's response in a reduced basis): 8.6 min on 16 vCPUs (Intel Xeon)", "notes_on_the_results": {"notes": ["The static permittivity is too unsure to count as a result. It rests on a polar vibration so soft, at 32 cm⁻¹, that a small error in the forces would change it by more than a fifth."]}}, {"method": "revPBE+D3", "program": "our DFT code", "structure_from": "revPBE+D3", "calculation": "the dielectric response", "qualified_as": {"refractive index": "of the electrons alone, at long wavelengths", "birefringence": "of the electrons alone, at long wavelengths; in size"}, "values": {"static permittivity": 22.3, "electronic permittivity": 3.46, "refractive index": 1.86, "birefringence": 0.0472}, "details": {"static permittivity": "a mean over directions, with 28.9 along a and 9.15 along c of the calculated P4bm cell", "electronic permittivity": "a mean over directions, with 3.52 along a and 3.35 along c of the calculated P4bm cell", "refractive index": "a mean over directions, with 1.88 along a and 1.83 along c of the calculated P4bm cell"}, "vCPU_hours": 5.1, "longest_run": "Our DFT code, revPBE+D3 DFPT Γ-point phonons, permittivity and Born charges with their ground state (26 atoms, 24 k-points, 96-point k-mesh for the field's response in a reduced basis): 19 min on 16 vCPUs (Intel Xeon)"}], "meta-GGAs": [{"method": "r²SCAN", "program": "our DFT code", "structure_from": "r²SCAN", "calculation": "the dielectric response", "qualified_as": {"refractive index": "of the electrons alone, at long wavelengths", "birefringence": "of the electrons alone, at long wavelengths; in size"}, "values": {"static permittivity": 21.2, "electronic permittivity": 3.28, "refractive index": 1.81, "birefringence": 0.0338}, "details": {"static permittivity": "a mean over directions, with 27.7 along a and 8.42 along c of the calculated P4bm cell", "electronic permittivity": "a mean over directions, with 3.32 along a and 3.2 along c of the calculated P4bm cell", "refractive index": "a mean over directions, with 1.82 along a and 1.79 along c of the calculated P4bm cell"}, "vCPU_hours": 4.1, "longest_run": "Our DFT code, r²SCAN DFPT Γ-point phonons, permittivity and Born charges with their ground state (26 atoms, 24 k-points): 15 min on 16 vCPUs (Intel Xeon)"}, {"method": "r²SCAN", "program": "VASP 6.6.1", "structure_from": "r²SCAN", "calculation": "the dielectric response", "qualified_as": {"refractive index": "of the electrons alone, at long wavelengths", "birefringence": "of the electrons alone, at long wavelengths; in size"}, "notes": ["VASP calculated the response to a field from finite fields, and the vibrations at Γ from displacements in r²SCAN, for the crystal as our DFT code relaxed it."], "values": {"static permittivity": 22.3, "electronic permittivity": 3.28, "refractive index": 1.81, "birefringence": 0.0335}, "details": {"static permittivity": "a mean over directions, with 29.1 along a and 8.54 along c of the calculated P4bm cell", "electronic permittivity": "a mean over directions, with 3.32 along a and 3.2 along c of the calculated P4bm cell", "refractive index": "a mean over directions, with 1.82 along a and 1.79 along c of the calculated P4bm cell"}}, {"method": "r²SCAN", "program": "our DFT code", "structure_from": "r²SCAN+rVV10", "calculation": "the dielectric response", "qualified_as": {"refractive index": "of the electrons alone, at long wavelengths", "birefringence": "of the electrons alone, at long wavelengths; in size"}, "values": {"electronic permittivity": 3.31, "refractive index": 1.82, "birefringence": 0.0348}, "details": {"electronic permittivity": "a mean over directions, with 3.35 along a and 3.23 along c of the calculated P4bm cell", "refractive index": "a mean over directions, with 1.83 along a and 1.8 along c of the calculated P4bm cell"}, "vCPU_hours": 0.98, "longest_run": "Our DFT code, r²SCAN+rVV10 finite-difference Γ-point phonons with their ground state (26 atoms, 24 k-points): 3.3 min on 16 vCPUs (Intel Xeon)", "time_is_shared_with": ["r²SCAN+rVV10"]}, {"method": "r²SCAN", "program": "our DFT code", "structure_from": "r²SCAN+D4", "calculation": "the dielectric response", "qualified_as": {"refractive index": "of the electrons alone, at long wavelengths", "birefringence": "of the electrons alone, at long wavelengths; in size"}, "values": {"electronic permittivity": 3.29, "refractive index": 1.81, "birefringence": 0.0341}, "details": {"electronic permittivity": "a mean over directions, with 3.33 along a and 3.21 along c of the calculated P4bm cell", "refractive index": "a mean over directions, with 1.83 along a and 1.79 along c of the calculated P4bm cell"}, "vCPU_hours": 0.62, "longest_run": "Our DFT code, r²SCAN+D4 finite-difference Γ-point phonons with their ground state (26 atoms, 24 k-points): 2.0 min on 16 vCPUs (Intel Xeon)", "time_is_shared_with": ["r²SCAN+D4"]}, {"method": "r²SCAN+D3", "program": "our DFT code", "structure_from": "r²SCAN+D3", "calculation": "the dielectric response", "qualified_as": {"refractive index": "of the electrons alone, at long wavelengths", "birefringence": "of the electrons alone, at long wavelengths; in size"}, "values": {"static permittivity": 19.8, "electronic permittivity": 3.3, "refractive index": 1.82, "birefringence": 0.0342}, "details": {"static permittivity": "a mean over directions, with 25.5 along a and 8.28 along c of the calculated P4bm cell", "electronic permittivity": "a mean over directions, with 3.34 along a and 3.22 along c of the calculated P4bm cell", "refractive index": "a mean over directions, with 1.83 along a and 1.79 along c of the calculated P4bm cell"}, "vCPU_hours": 0.43, "longest_run": "Our DFT code, r²SCAN+D3 DFPT Γ-point phonons, permittivity and Born charges with their ground state (26 atoms, 24 k-points, further k-points of its own for the field's response): 97 s on 16 vCPUs (Intel Xeon)"}, {"method": "r²SCAN+D4", "program": "our DFT code", "structure_from": "r²SCAN+D4", "calculation": "the dielectric response", "values": {"static permittivity": 19.9}, "details": {"static permittivity": "a mean over directions, with 25.7 along a and 8.35 along c of the calculated P4bm cell"}, "vCPU_hours": 0.62, "longest_run": "Our DFT code, r²SCAN+D4 finite-difference Γ-point phonons with their ground state (26 atoms, 24 k-points): 2.0 min on 16 vCPUs (Intel Xeon)", "time_is_shared_with": ["r²SCAN"]}, {"method": "r²SCAN+rVV10", "program": "our DFT code", "structure_from": "r²SCAN+rVV10", "calculation": "the dielectric response", "values": {"static permittivity": 19.2}, "details": {"static permittivity": "a mean over directions, with 24.7 along a and 8.23 along c of the calculated P4bm cell"}, "vCPU_hours": 0.98, "longest_run": "Our DFT code, r²SCAN+rVV10 finite-difference Γ-point phonons with their ground state (26 atoms, 24 k-points): 3.3 min on 16 vCPUs (Intel Xeon)", "time_is_shared_with": ["r²SCAN"]}], "hybrid functionals": [{"method": "B3LYP", "program": "our DFT code", "structure_from": "B3LYP", "calculation": "the dielectric response", "qualified_as": {"refractive index": "of the electrons alone, at long wavelengths", "birefringence": "of the electrons alone, at long wavelengths; in size"}, "caution": "Some of these results are doubtful; see the notes after them.", "values": {"electronic permittivity": 3.08, "refractive index": 1.75, "birefringence": 0.0208}, "details": {"electronic permittivity": "a mean over directions, with 3.1 along a and 3.03 along c of the calculated P4bm cell", "refractive index": "a mean over directions, with 1.76 along a and 1.74 along c of the calculated P4bm cell"}, "vCPU_hours": 26, "longest_run": "Our DFT code, B3LYP DFPT Γ-point phonons with their ground state (26 atoms, 8 k-points): 64 min on 16 vCPUs (Intel Xeon)", "notes_on_the_results": {"notes": ["The static permittivity is too unsure to count as a result. It rests on a polar vibration so soft, at 30 cm⁻¹, that a small error in the forces would change it by more than a fifth."]}}, {"method": "HSE06", "program": "our DFT code", "structure_from": "HSE06", "calculation": "the dielectric response", "qualified_as": {"refractive index": "of the electrons alone, at long wavelengths", "birefringence": "of the electrons alone, at long wavelengths; in size"}, "caution": "Some of these results are doubtful; see the notes after them.", "values": {"electronic permittivity": 3.09, "refractive index": 1.76, "birefringence": 0.0169}, "details": {"electronic permittivity": "a mean over directions, with 3.11 along a and 3.05 along c of the calculated P4bm cell", "refractive index": "a mean over directions, with 1.76 along a and 1.75 along c of the calculated P4bm cell"}, "vCPU_hours": 21, "longest_run": "Our DFT code, HSE06 DFPT Γ-point phonons with their ground state (26 atoms, 8 k-points): 53 min on 16 vCPUs (Intel Xeon)", "notes_on_the_results": {"notes": ["The static permittivity is too unsure to count as a result. It rests on a polar vibration so soft, at 31 cm⁻¹, that a small error in the forces would change it by more than a fifth."]}}, {"method": "HSE06+D3", "program": "our DFT code", "structure_from": "HSE06+D3", "calculation": "the dielectric response", "qualified_as": {"refractive index": "of the electrons alone, at long wavelengths", "birefringence": "of the electrons alone, at long wavelengths; in size"}, "values": {"static permittivity": 20.8, "electronic permittivity": 3.14, "refractive index": 1.77, "birefringence": 0.0171}, "details": {"static permittivity": "a mean over directions, with 27.1 along a and 8.17 along c of the calculated P4bm cell", "electronic permittivity": "a mean over directions, with 3.16 along a and 3.1 along c of the calculated P4bm cell", "refractive index": "a mean over directions, with 1.78 along a and 1.76 along c of the calculated P4bm cell"}, "vCPU_hours": 5.9, "longest_run": "Our DFT code, HSE06+D3 DFPT Γ-point phonons with their ground state (26 atoms, 8 k-points): 13 min on 16 vCPUs (Intel Xeon)"}, {"method": "HSEsol", "program": "our DFT code", "structure_from": "HSEsol", "calculation": "the dielectric response", "qualified_as": {"refractive index": "of the electrons alone, at long wavelengths", "birefringence": "of the electrons alone, at long wavelengths; in size"}, "caution": "Some of these results are doubtful; see the notes after them.", "values": {"electronic permittivity": 3.15, "refractive index": 1.78, "birefringence": 0.0146}, "details": {"electronic permittivity": "a mean over directions, with 3.17 along a and 3.12 along c of the calculated P4bm cell", "refractive index": "a mean over directions, with 1.78 along a and 1.77 along c of the calculated P4bm cell"}, "vCPU_hours": 11, "longest_run": "Our DFT code, HSEsol DFPT Γ-point phonons with their ground state (26 atoms, 8 k-points): 35 min on 16 vCPUs (Intel Xeon)", "notes_on_the_results": {"notes": ["The static permittivity is too unsure to count as a result. It rests on a polar vibration so soft, at 28 cm⁻¹, that a small error in the forces would change it by more than a fifth."]}}, {"method": "PBE0", "program": "our DFT code", "structure_from": "PBE0", "calculation": "the dielectric response", "qualified_as": {"refractive index": "of the electrons alone, at long wavelengths", "birefringence": "of the electrons alone, at long wavelengths; in size"}, "caution": "Some of these results are doubtful; see the notes after them.", "values": {"electronic permittivity": 3.09, "refractive index": 1.76, "birefringence": 0.0161}, "details": {"electronic permittivity": "a mean over directions, with 3.11 along a and 3.05 along c of the calculated P4bm cell", "refractive index": "a mean over directions, with 1.76 along a and 1.75 along c of the calculated P4bm cell"}, "vCPU_hours": 22, "longest_run": "Our DFT code, PBE0 DFPT Γ-point phonons with their ground state (26 atoms, 8 k-points): 50 min on 16 vCPUs (Intel Xeon)", "notes_on_the_results": {"notes": ["The static permittivity is too unsure to count as a result. It rests on a polar vibration so soft, at 32 cm⁻¹, that a small error in the forces would change it by more than a fifth."]}}, {"method": "r²SCAN0", "program": "our DFT code", "structure_from": "r²SCAN0", "calculation": "the dielectric response", "qualified_as": {"refractive index": "of the electrons alone, at long wavelengths", "birefringence": "of the electrons alone, at long wavelengths; in size"}, "values": {"static permittivity": 19.7, "electronic permittivity": 3.01, "refractive index": 1.74, "birefringence": 0.013}, "details": {"static permittivity": "a mean over directions, with 25.6 along a and 7.95 along c of the calculated P4bm cell", "electronic permittivity": "a mean over directions, with 3.03 along a and 2.98 along c of the calculated P4bm cell", "refractive index": "a mean over directions, with 1.74 along a and 1.73 along c of the calculated P4bm cell"}, "vCPU_hours": 12, "longest_run": "Our DFT code, r²SCAN0 DFPT Γ-point phonons with their ground state (26 atoms, 8 k-points): 39 min on 16 vCPUs (Intel Xeon)"}, {"method": "r²SCANh", "program": "our DFT code", "structure_from": "r²SCANh", "calculation": "the dielectric response", "qualified_as": {"refractive index": "of the electrons alone, at long wavelengths", "birefringence": "of the electrons alone, at long wavelengths; in size"}, "values": {"static permittivity": 20.5, "electronic permittivity": 3.15, "refractive index": 1.77, "birefringence": 0.0233}, "details": {"static permittivity": "a mean over directions, with 26.7 along a and 8.21 along c of the calculated P4bm cell", "electronic permittivity": "a mean over directions, with 3.18 along a and 3.09 along c of the calculated P4bm cell", "refractive index": "a mean over directions, with 1.78 along a and 1.76 along c of the calculated P4bm cell"}, "vCPU_hours": 26, "longest_run": "Our DFT code, r²SCANh DFPT Γ-point phonons with their ground state (26 atoms, 8 k-points): 64 min on 16 vCPUs (Intel Xeon)"}]}, "notes_on_the_results": {"notes_on_several_methods": [{"methods": "all", "note": "Its relaxed structure has space group P4bm."}]}}